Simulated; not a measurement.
{"material": "amorphous SiO₂/largely crystalline HfO₂ with an oxide layer of 75% Li and 25% Sc", "family": "dipole layers between amorphous silica and largely crystalline hafnia", "design": {"dopant": "Li", "codopant": "Sc", "share": 25}, "added_cations_1e14_per_cm2": {"Li": 5.44, "Sc": 1.81}, "method": "Learned potentials made this structure. NEP89 quenched the two films, and PET-MAD relaxed them, and then, with every mass set to 25 u, melted the middle of the stack at 5000 K, held it at 3200 K for 4.5 ps, cooled it to 1400 K in 9 ps and then to 100 K, and relaxed it. r²SCAN at 500 eV (PAW, Γ point, dipole correction) then relaxed it for up to 12 steps, towards 0.12 eV/Å. Atoms tagged 0 stayed where the potentials put them, and those tagged 2 moved as one body. The undoped stacks' and crystalline oxides' values were calculated beforehand in the DFT code, with the same PAW files. A threshold shift is the vacuum step of a blank, which is the same stack with a layer of HfO₂, less this stack's.", "check_against_measurements": "This method missed its check: for six elements, differences between mean shifts were 0.32 V off, where 0.25 was allowed and predicting no change gives 0.44. That supports a large change's direction, and not its size. The other quantities are unchecked. No measured shift was compared for Li. Measured with Sc alone, in other stacks: −0.05 V for a whole film of its oxide, with fixed charge taken out (Adachi et al., ECS Transactions 11(4), 157, 2007).", "limits": "There is no silicon channel, gate metal or fixed charge, and the layer was put at the interface by hand. The potentials have no explicit long-range electrostatics. PET-MAD's energies favour large dipoles more than r²SCAN's do, so it probably exaggerates differences between layers. The slab's free faces can set its gap. The melt's height is fixed by an assumed volume for each oxide, which the added thickness mostly repeats.", "note": "This is one small glass. Its step scatters from glass to glass by 0.6 to 1.2 V, depending on the layer, so only the mean of many is a prediction. A state's shares are as the DFT code divides it among the atoms, and another division would give other shares.", "zero_of_the_shifts": "The blank only adds HfO₂ to HfO₂, which should shift nothing, yet its vacuum step lies 0.26 ± 0.05 V from that of the stack with no layer, for an unknown cause. So the zero of these shifts is unsure by about that much, and those from the blank were mostly more negative than the measured ones.", "threshold_shift_of_all_cells_V": {"mean": -0.676, "standard_error": 0.066, "cells": 127, "mean_from_the_stack_with_no_layer": -0.414}, "r2SCAN": {"vacuum_step_hafnia_less_silica_eV": -1.247, "slab_gap_eV": 4.329, "highest_filled_state_shares": {"Si": 0.02, "O": 0.94, "Hf": 0.02, "Sc": 0.01, "Li": 0.01}, "lowest_empty_state_shares": {"Si": 0.0, "O": 0.39, "Hf": 0.6, "Sc": 0.0, "Li": 0.0}, "threshold_shift_V": -0.171, "largest_force_left_eV_per_angstrom": 0.055, "dopants": {"Li": {"effective_coordination_number": 2.63, "oxygen_bond_angstrom": 1.963, "share_of_its_oxygens_on_Si": 0.73, "share_of_its_oxygens_on_Hf": 0.6}, "Sc": {"effective_coordination_number": 5.52, "oxygen_bond_angstrom": 2.098, "share_of_its_oxygens_on_Si": 0.25, "share_of_its_oxygens_on_Hf": 1.0}}, "Si_O_Si_bridges": 39, "oxygens_on_one_Si": 18, "O_O_bonds": 0}, "structure_from_the_learned_potentials": {"cell_angstrom": [10.5, 10.5, 28.0], "elements": "Si O O Si Si Si Si O O Si Si O Si O O O O O O Si O O Si O O O O Si O Si O Si O O O O O O Si O O O Si O Si O Si Si O Si O Si Si O O Si O O O O O O O Si O Si O O O O O O O O O Hf Hf Hf O O O Hf O Hf O Hf O Hf Hf Hf O O O Hf O O Hf Hf O O Hf Hf O O O Hf O O Hf O O Hf O O O O O Hf Hf O O Hf O O Hf O O Hf Hf O O O O O O O O O O O Hf O O O Sc O Li O O O Li Li Li O O Li Li Sc", "tags": "00011000001101010111011001100101111101110100111110001101111001001010101012121222221222212211211211212121112211121121212211221222211121121121112211111111111111", "positions_angstrom": [[0.76, 0.581, 6.077], [4.452, 4.374, 8.243], [8.65, 3.185, 6.966], [3.994, 3.915, 12.403], [2.237, 6.15, 11.971], [4.683, 7.5, 6.776], [5.706, 1.906, 6.169], [0.191, 9.733, 6.784], [2.17, 0.05, 5.424], [8.631, 1.666, 6.377], [6.542, 7.213, 10.834], [5.073, 6.726, 10.323], [9.533, 9.768, 7.926], [9.57, 4.091, 14.036], [4.379, 6.017, 6.163], [0.937, 5.135, 12.193], [1.183, 1.844, 7.002], [1.638, 10.232, 11.461], [9.451, 1.539, 15.116], [8.347, 1.36, 11.989], [5.341, 3.475, 5.905], [5.567, 10.084, 9.469], [6.19, 7.303, 13.766], [3.704, 10.429, 7.679], [3.813, 7.754, 8.132], [2.984, 2.814, 13.178], [1.781, 7.609, 12.676], [9.352, 4.511, 7.57], [2.787, 3.875, 6.266], [0.137, 5.254, 13.682], [4.206, 8.718, 5.786], [9.039, 3.095, 15.249], [10.316, 9.978, 9.332], [7.474, 3.5, 15.475], [1.155, 5.268, 14.914], [7.324, 0.839, 10.806], [7.197, 1.58, 5.626], [6.79, 8.768, 11.189], [3.612, 3.379, 9.318], [6.836, 6.611, 12.334], [8.646, 0.603, 7.619], [3.54, 3.922, 10.816], [1.56, 3.396, 7.213], [2.054, 3.38, 8.759], [3.72, 7.411, 9.751], [3.473, 5.457, 12.745], [0.121, 8.053, 12.896], [3.226, 1.757, 14.446], [3.537, 8.751, 10.582], [7.62, 7.162, 7.925], [9.89, 1.242, 5.384], [4.726, 0.668, 8.709], [6.18, 10.23, 10.964], [1.997, 1.882, 15.508], [8.622, 8.436, 7.922], [0.137, 9.996, 10.917], [7.414, 6.806, 9.521], [3.972, 1.808, 9.585], [5.473, 3.518, 12.687], [9.582, 4.357, 9.166], [0.354, 4.46, 6.934], [7.75, 0.61, 13.315], [4.675, 0.869, 5.45], [4.265, 4.461, 6.618], [8.297, 2.939, 11.985], [3.661, 10.243, 6.054], [2.479, 6.421, 10.35], [8.454, 5.859, 7.341], [10.282, 9.346, 13.796], [5.608, 1.663, 7.786], [9.843, 0.772, 11.6], [6.298, 7.531, 7.038], [2.048, 3.8, 17.531], [6.599, 1.658, 22.614], [10.184, 8.498, 18.97], [5.161, 1.657, 21.088], [5.83, 1.587, 16.83], [10.416, 5.153, 21.084], [6.273, 10.406, 20.801], [9.044, 5.152, 22.552], [3.747, 6.913, 20.609], [10.411, 1.657, 21.085], [4.743, 1.717, 14.96], [5.158, 8.659, 21.094], [3.745, 10.41, 20.606], [7.746, 10.406, 22.186], [9.005, 3.397, 20.601], [3.844, 7.046, 18.508], [7.749, 6.905, 22.186], [7.75, 3.402, 22.184], [1.584, 0.006, 17.264], [9.91, 6.712, 13.473], [3.788, 8.662, 22.566], [1.087, 1.931, 17.448], [2.181, 6.522, 17.471], [8.999, 6.907, 20.602], [1.014, 8.45, 17.322], [8.514, 10.089, 14.94], [1.347, 8.658, 22.613], [5.246, 6.896, 16.925], [2.496, 6.907, 22.191], [8.782, 3.437, 18.516], [6.282, 3.406, 20.793], [10.12, 1.886, 18.832], [10.133, 8.497, 11.412], [3.762, 3.365, 18.536], [1.032, 3.405, 20.793], [6.605, 5.153, 22.614], [3.475, 9.344, 12.451], [5.021, 0.108, 12.046], [4.712, 10.34, 16.977], [2.498, 3.405, 22.187], [1.857, 8.581, 15.52], [2.52, 8.62, 18.7], [1.025, 6.907, 20.8], [5.076, 8.65, 18.894], [1.023, 10.408, 20.8], [8.897, 6.933, 18.491], [2.494, 10.408, 22.19], [9.04, 8.657, 22.557], [7.647, 8.381, 18.0], [6.059, 8.8, 16.961], [3.789, 1.658, 22.562], [3.754, 3.404, 20.605], [6.256, 5.054, 16.412], [6.274, 6.908, 20.803], [1.352, 5.154, 22.613], [10.41, 8.658, 21.086], [5.165, 5.154, 21.09], [2.464, 1.751, 18.832], [9.91, 9.664, 16.323], [10.154, 5.133, 18.888], [8.996, 10.408, 20.599], [4.624, 5.177, 18.996], [7.394, 2.279, 17.921], [6.6, 8.656, 22.616], [4.964, 1.706, 18.783], [9.916, 3.533, 16.654], [1.347, 1.66, 22.615], [7.684, 5.255, 17.843], [0.806, 5.264, 16.87], [10.079, 6.883, 16.869], [3.793, 5.156, 22.558], [9.039, 1.652, 22.559], [3.405, 10.412, 18.552], [7.117, 0.065, 16.291], [5.842, 1.679, 13.297], [4.784, 8.058, 13.345], [2.753, 0.315, 13.751], [6.173, 5.919, 14.636], [7.144, 4.226, 12.99], [1.658, 1.42, 12.237], [8.435, 3.613, 10.311], [7.031, 8.389, 14.75], [4.987, 3.577, 16.864], [0.707, 4.622, 9.93], [8.939, 10.009, 18.588], [1.15, 10.269, 15.144]]}, "structure_after_r2SCAN": {"cell_angstrom": [10.5, 10.5, 28.0], "elements": "Si O O Si Si Si Si O O Si Si O Si O O O O O O Si O O Si O O O O Si O Si O Si O O O O O O Si O O O Si O Si O Si Si O Si O Si Si O O Si O O O O O O O Si O Si O O O O O O O O O Hf Hf Hf O O O Hf O Hf O Hf O Hf Hf Hf O O O Hf O O Hf Hf O O Hf Hf O O O Hf O O Hf O O Hf O O O O O Hf Hf O O Hf O O Hf O O Hf Hf O O O O O O O O O O O Hf O O O Sc O Li O O O Li Li Li O O Li Li Sc", "tags": "00011000001101010111011001100101111101110100111110001101111001001010101012121222221222212211211211212121112211121121212211221222211121121121112211111111111111", "positions_angstrom": [[0.76, 0.581, 6.077], [4.452, 4.374, 8.243], [8.65, 3.185, 6.966], [4.035, 4.076, 12.323], [2.244, 6.275, 11.92], [4.683, 7.5, 6.776], [5.706, 1.906, 6.169], [0.191, 9.733, 6.784], [2.17, 0.05, 5.424], [8.631, 1.666, 6.377], [6.592, 7.322, 10.812], [5.101, 6.877, 10.347], [9.533, 9.768, 7.926], [9.551, 4.257, 13.909], [4.379, 6.017, 6.163], [0.939, 5.26, 12.097], [1.183, 1.844, 7.002], [1.659, 10.355, 11.412], [9.484, 1.705, 14.959], [8.373, 1.49, 11.875], [5.341, 3.475, 5.905], [5.606, 10.09, 9.433], [6.228, 7.428, 13.7], [3.704, 10.429, 7.679], [3.813, 7.754, 8.132], [3.028, 2.969, 13.067], [1.794, 7.727, 12.625], [9.352, 4.511, 7.57], [2.787, 3.875, 6.266], [0.136, 5.4, 13.576], [4.206, 8.718, 5.786], [9.053, 3.253, 15.122], [10.346, 10.04, 9.29], [7.484, 3.635, 15.356], [1.172, 5.41, 14.789], [7.343, 0.965, 10.697], [7.197, 1.58, 5.626], [6.92, 8.872, 11.134], [3.612, 3.388, 9.301], [6.905, 6.732, 12.304], [8.646, 0.603, 7.619], [3.552, 4.02, 10.755], [1.56, 3.396, 7.213], [2.054, 3.38, 8.759], [3.737, 7.514, 9.75], [3.487, 5.594, 12.686], [0.147, 8.189, 12.829], [3.286, 1.924, 14.329], [3.534, 8.875, 10.54], [7.62, 7.162, 7.925], [9.89, 1.242, 5.384], [4.726, 0.668, 8.709], [6.252, 10.312, 10.906], [2.063, 2.078, 15.383], [8.622, 8.436, 7.922], [0.163, 10.113, 10.868], [7.427, 6.81, 9.518], [3.975, 1.818, 9.594], [5.523, 3.699, 12.585], [9.582, 4.357, 9.166], [0.354, 4.46, 6.934], [7.771, 0.722, 13.191], [4.675, 0.869, 5.45], [4.265, 4.461, 6.618], [8.287, 3.064, 11.921], [3.661, 10.243, 6.054], [2.503, 6.53, 10.314], [8.454, 5.859, 7.341], [10.299, 9.493, 13.703], [5.608, 1.663, 7.786], [9.861, 0.907, 11.495], [6.298, 7.531, 7.038], [2.082, 4.0, 17.397], [6.641, 1.874, 22.433], [10.235, 8.702, 18.797], [5.203, 1.873, 20.908], [5.878, 1.779, 16.672], [10.459, 5.368, 20.903], [6.315, 10.622, 20.621], [9.086, 5.367, 22.372], [3.79, 7.128, 20.428], [10.453, 1.872, 20.905], [4.813, 1.891, 14.804], [5.201, 8.874, 20.913], [3.788, 10.626, 20.425], [7.788, 10.621, 22.006], [9.048, 3.613, 20.42], [3.885, 7.249, 18.332], [7.791, 7.12, 22.006], [7.792, 3.618, 22.004], [1.633, 0.207, 17.105], [9.913, 6.855, 13.386], [3.83, 8.878, 22.385], [1.134, 2.127, 17.314], [2.229, 6.727, 17.293], [9.041, 7.123, 20.421], [1.067, 8.648, 17.153], [8.55, 10.254, 14.82], [1.389, 8.873, 22.433], [5.278, 7.093, 16.766], [2.538, 7.123, 22.01], [8.819, 3.645, 18.353], [6.324, 3.621, 20.612], [10.161, 2.093, 18.675], [10.157, 8.615, 11.35], [3.799, 3.564, 18.368], [1.075, 3.62, 20.612], [6.647, 5.369, 22.433], [3.514, 9.459, 12.406], [5.085, 0.183, 11.977], [4.746, 10.54, 16.794], [2.54, 3.62, 22.007], [1.909, 8.8, 15.347], [2.572, 8.822, 18.528], [1.068, 7.122, 20.62], [5.116, 8.859, 18.719], [1.066, 10.624, 20.619], [8.947, 7.146, 18.315], [2.536, 10.624, 22.009], [9.082, 8.873, 22.376], [7.689, 8.575, 17.826], [6.094, 8.998, 16.8], [3.831, 1.873, 22.382], [3.797, 3.619, 20.424], [6.259, 5.233, 16.338], [6.316, 7.124, 20.622], [1.395, 5.37, 22.433], [10.452, 8.873, 20.905], [5.208, 5.37, 20.909], [2.509, 1.947, 18.68], [9.956, 9.872, 16.209], [10.214, 5.344, 18.71], [9.038, 10.623, 20.419], [4.698, 5.377, 18.799], [7.419, 2.499, 17.794], [6.642, 8.872, 22.436], [4.999, 1.904, 18.615], [9.944, 3.712, 16.499], [1.389, 1.876, 22.434], [7.738, 5.458, 17.698], [0.843, 5.46, 16.746], [10.126, 7.088, 16.696], [3.835, 5.372, 22.378], [9.082, 1.867, 22.378], [3.45, 10.615, 18.38], [7.174, 0.256, 16.176], [5.897, 1.855, 13.148], [4.823, 8.164, 13.272], [2.823, 0.488, 13.637], [6.22, 6.044, 14.557], [7.188, 4.377, 13.002], [1.855, 1.588, 12.03], [8.296, 3.823, 10.283], [7.054, 8.535, 14.664], [4.987, 3.746, 16.687], [0.652, 4.596, 10.012], [9.003, 10.204, 18.351], [1.178, 10.491, 14.997]]}, "run_times": ["melt and quench of 2 cells with the learned potential PET-MAD, 64 runs (158 atoms): 2,094 to 6,253 s each on 4 vCPUs (AMD EPYC, Intel Xeon).", "r²SCAN relaxation, 127 runs (158 atoms): 86 to 1,004 s each on 16 vCPUs (AMD EPYC, Intel Xeon).", "HSE06 single point, 4 runs (158 atoms): 359 to 595 s each on 16 vCPUs (AMD EPYC, Intel Xeon)."]}